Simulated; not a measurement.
{"formula": "Zr3Zn2", "space_group": "C2/m", "property": "relaxed structure and formation energy", "method": {"name": "r²SCAN", "program": "dft", "known_error": "On alloys and other crystals with few anions or none in our tests, it missed measured formation enthalpies by 0.05 eV per atom and volumes by 1.5% on average. Its competing phases and elements may have used any of our builds. Put on one zero, their energies agreed within 0.13 meV per atom in nine of ten, but about one magnetic run in fifty ended in another state."}, "notes": ["A learned potential took the relaxation's first steps, and DFT finished it. No distortion of lower symmetry was looked for, except any that an order of spins or orbitals brings, so the crystal may be unstable against one.", "The hull is built from a list of measured and predicted phases of these elements, in the same method. Most of those were relaxed by a learned potential and then loosely by DFT, which in a few left the potential's cell as it was.", "In our tests the cohesive energies of 22 transition metals missed by 0.4 eV per atom on average, and a compound carries its elements' errors in proportion.", "The states at the Fermi level are averaged over about 0.1 eV.", "A label such as Zr1 counts that element's sites, in the structure's order.", "The formation energy is relative to ω-Zr (lower in r²SCAN than its usual form) and hcp Zn."], "values": {"formation_energy_eV_per_atom": -0.204, "energy_above_hull_meV_per_atom": 54, "cohesive_energy_eV_per_atom": 4.21, "band_gap_eV": 0.0, "states_at_fermi_level_per_eV_per_atom": 0.61, "unenhanced_sommerfeld_coefficient_mJ_per_K2_per_mol_of_atoms": 1.44, "density_g_per_cm3": 6.88, "volume_Å3_per_atom": 19.52, "magnetic_order": "none", "dimensions_of_bonding": 3, "is_polar": false, "nearest_neighbours_Å": {"Zn–Zn": 2.64, "Zr–Zn": 2.8}, "neighbours": {"Zr1": "5 Zn (2 at 2.82, 1 at 2.83 and 2 at 3.34 Å) and 8 Zr at 2.98 to 3.35 Å", "Zr2": "7 Zn at 2.89 to 3.04 Å and 7 Zr at 3.22 to 3.45 Å", "Zr3": "5 Zn at 2.80 to 3.05 Å and 8 Zr at 3.08 to 3.45 Å", "Zn1": "8 Zr at 2.80 to 2.97 Å and 2 Zn at 3.17 Å", "Zn2": "1 Zn at 2.64 Å and 9 Zr at 2.82 to 3.34 Å"}, "lowest_mixture_of_other_formulas": [{"formula": "ZrZn", "space_group": "Pm-3m", "share_of_atoms": 0.8, "formation_energy_eV_per_atom": -0.322, "structure_is_from": "the Materials Project"}, {"formula": "Zr", "share_of_atoms": 0.2}], "energy_above_that_mixture_meV_per_atom": 54}, "measured": ["Measured on Zr3Zn2 (P42/mnm): density 6.6 g/cm³ (single crystal).", "Measured on Zr3Zn2 (P42/mnm): density 6.62 g/cm³ (single crystal, X-ray density)."], "structure": {"cell": {"a": 14.211, "b": 4.722, "c": 5.865, "beta": 97.23}, "sites": [["Zr", "4i", 0.0201, 0, 0.2564], ["Zr", "4i", 0.2068, 0, 0.6415], ["Zr", "4i", 0.3947, 0, 0.0378], ["Zn", "4i", 0.2068, 0, 0.1349], ["Zn", "4i", 0.4087, 0, 0.5226]], "relaxed_in": "r²SCAN", "before_relaxation": {"source": "a calculated one from the Alexandria database", "space_group": "C2/m", "cell": {"a": 14.243, "b": 4.758, "c": 5.877, "beta": 96.78}, "sites": [["Zr", "4i", 0.0178, 0, 0.2553], ["Zr", "4i", 0.2054, 0, 0.641], ["Zr", "4i", 0.3944, 0, 0.0351], ["Zn", "4i", 0.2062, 0, 0.1374], ["Zn", "4i", 0.4077, 0, 0.5235]]}}, "notes_on_the_results": {"notes": ["Another structure of this formula, one from Alexandria in space group P4/mmm, lies 40 meV per atom below the crystal. That structure has a formation energy of −0.244 eV per atom and 19.4 Å³ per atom, and is listed with 10 atoms in its primitive cell. On its own mesh of k-points, that structure's gap is zero in r²SCAN.", "No lower state came from starting with parallel or opposed spins."]}, "run_times": {"relaxation_and_ground_state": ["The learned potential PET-MAD, first guess at the structure, which DFT may not use (10 atoms): 11 s on 4 vCPUs (AMD EPYC).", "r²SCAN single point, 3 runs (10 atoms): from 20 s (192 k-points, light settings) to 31 s (50 k-points, spin-polarised) on 4 vCPUs (Intel Xeon), summing to 74 s.", "r²SCAN single point, 9 runs: from 6 s (10 atoms, 192 k-points, spin-polarised, light settings) to 42 s (20 atoms, 96 k-points, spin-polarised, light settings) on 16 vCPUs, summing to 3.1 min.", "r²SCAN relaxation (10 atoms, 192 k-points, 7 steps): 25 s on 16 vCPUs (Intel Xeon).", "r²SCAN single point with band energies (10 atoms, 240 k-points, bands at 314 k-points): 18 s on 16 vCPUs (Intel Xeon).", "Together these used 67 vCPU-minutes."]}}